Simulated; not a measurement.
{"formula": "La3Sc2Zn3", "space_group": "Immm", "property": "a calculation that gave no result", "of": {"calculation": "magnetocrystalline anisotropy", "settings": {"functional": "r2SCAN", "self-consistent": false}}, "method": {"name": "magnetocrystalline anisotropy, for the crystal as relaxed in r²SCAN", "program": "dft"}, "caution": "The crystal's structure or ground state is in some doubt; see the notes after the results.", "structure": {"cell": {"a": 3.612, "b": 5.338, "c": 21.46}, "sites": [["La", "2a", 0, 0, 0], ["La", "4j", 0.5, 0, 0.3777], ["Sc", "4i", 0, 0, 0.2343], ["Zn", "2c", 0.5, 0.5, 0], ["Zn", "4j", 0.5, 0, 0.1339]], "relaxed_in": "r²SCAN", "starting_structure": "a calculated one from the Alexandria database"}, "ground_state": {"method": "r²SCAN", "program": "dft", "energy_above_hull_meV_per_atom": 67, "magnetic_order": "antiferromagnetic", "kind_of_order_is_decided_in_this_method": false}, "notes_on_the_results": {"notes": ["The anisotropy is not settled, since the spins' response to spin–orbit coupling could not be solved.", "The remaining notes are on the crystal's structure and ground state.", "The magnetic order is undecided, since the lowest states are too close to rank with confidence. DFT often gives a metal weak moments that the real one lacks, so this one's may not be real."]}, "run_times": {"this_calculation": ["r²SCAN single point with force-theorem magnetic anisotropy, stopped by an error (16 atoms, 120 k-points, spin-polarised): 2.2 min on 16 vCPUs (Intel Xeon)."]}}